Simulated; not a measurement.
{"material": "MoNi₄ on β-Ga₂O₃(001)", "family": "contacts to zinc oxide and gallium oxide", "design": {"semiconductor": "beta-Ga2O3", "face": "(001)", "contact": "MoNi4"}, "name": "MoNi₄ on β-Ga₂O₃(001)", "semiconductor": "beta-Ga2O3", "semiconductor_face": "(001)", "contact": "MoNi4", "contact_structure": "relaxed from COD 1523776", "contact_space_group": "I4/m", "spin": "none, so any magnetic order is left out", "terminating_element": null, "segregated_element": null, "method": "Periodic cells of alternating semiconductor and contact, each with two interfaces and its own orientation of the contact, which takes the strain. The learned potential PET-MAD chose each cell's endings and arrangement. The DFT code then relaxed all but the semiconductor's middle in r²SCAN (PAW, 480 eV). A barrier joins r²SCAN's Fermi level to the bulk's HSE06 band edges through the electrostatic potential in that middle. It and the interface energy are means of the cell's two interfaces. The interface energy is against the bulk semiconductor and the strained contact, whose strain energy is the learned potential's, at the chemical potentials given, which are in the middle of any range that is left free, and against the pure element for any added atoms. That with no reservoir has each cell at the potentials that favour it least, of those that the two crystals allow. A relaxation has settled once its forces are under 0.12 eV/Å and the next step promises under 0.03 eV, or once they are under 0.35 eV/Å and two steps have gained under 0.03 eV.", "check_against_measurements": {"summary": "This method failed its comparison with measurements on such contacts. Against published electron barriers of 28 contacts on ZnO and β-Ga₂O₃, it was 0.57 eV off (root mean square), and 0.28 eV too low on average. The difference between two contacts was 0.75 eV off, which is worse than the 0.25 eV of predicting none, as it makes barriers vary with the metal far more than measured ones do. Compounds and interface energies are unchecked. That comparison came before the search was made to favour stoichiometric faces, and a rerun of most of its cases was still worse than predicting none. The calculated gaps of ZnO and β-Ga₂O₃ are only 2.50 and 4.19 eV, against a measured 3.35 (as quoted in Allen's thesis, University of Canterbury, 2008) and 4.88 (as quoted by Mock et al., Physical Review B 96, 245205, 2017), so hole barriers are probably too low. So these values are this method's, and aren't known to be a real contact's.", "properties": {}}, "notes": ["every interface is clean and at 0 K; the search lets the outer 3 to 4 Å of each crystal mix, which for a reactive metal can take up most or all of the contact, as that may be only 11 Å thick", "the search is short and can miss the lowest arrangement, and the barriers have no image lowering or band bending", "the k-mesh is shifted to leave out the zone's centre, so states at a band's very edge aren't sampled; a negative barrier means that the Fermi level lies in the band, and its size is rough", "in choosing the cells, any more or less O than a stoichiometric face has was priced at whichever end of the semiconductor's range of chemical potentials favours it least"], "caution": "Some of these results are doubtful; see the notes after them.", "electron_barrier_eV": 0.49, "hole_barrier_eV": 3.7, "hse06_band_gap_eV": 4.19, "interface_energy_J_per_m2": 2.21, "interface_energy_with_no_reservoir_J_per_m2": 2.24, "values_are": "means over the cells", "cells_without_a_result": 0, "barrier_standard_error_eV": 0.19, "barrier_standard_error_is": "from the 0.27 eV by which such a contact's cells usually scatter", "chemical_potentials_against_the_elements_eV": {"Ga": -2.61, "O": -1.74, "Mo": -0.09, "Ni": -0.02}, "cells": [{"contact_face": "(110)", "contact_strains_percent": [4.1, -5.0], "area_angstrom2": 55.9, "formula": "Ga48Mo16Ni58O72", "electron_barrier_eV": 0.64, "hole_barrier_eV": 3.55, "interface_energy_J_per_m2": 2.2, "rough_electron_barriers_at_the_semiconductors_upper_and_lower_faces_from_the_field_in_its_middle_eV": [0.95, 0.32], "k_mesh": [4, 4, 1], "largest_force_eV_per_angstrom": 0.03, "relaxation_settled": true, "thickest_mixed_layer_angstrom": 0.0, "contact_atoms": 74, "contact_atoms_over_3.6_angstrom_from_the_semiconductors": 50, "structure_from_the_learned_potential": {"lattice_angstrom": [[-1.519, 6.128, 0.0], [-9.115, 0.0, 0.0], [2.019, -2.114, 38.035]], "species": ["Ni", "Ni", "Ni", "Ni", "Ni", "Ni", "Ni", "Ni", "Ni", "Ni", "Ni", "Ni", "Mo", "Mo", "Mo", "Mo", "Ni", "Ni", "Ni", "Ni", "O", "O", "O", "Ga", "Ga", "Ga", "O", "O", "O", "Ga", "Ga", "Ga", "O", "O", "O", "O", "O", "O", "Ga", "Ga", "Ga", "O", "O", "O", "Ga", "Ga", "Ga", "O", "O", "O", "O", "O", "O", "Ga", "Ga", "Ga", "O", "O", "O", "Ga", "Ga", "Ga", "O", "O", "O", "O", "O", "O", "Ga", "Ga", "Ga", "O", "O", "O", "Ga", "Ga", "Ga", "O", "O", "O", "O", "O", "O", "Ga", "Ga", "Ga", "O", "O", "O", "Ga", "Ga", "Ga", "O", "O", "O", "O", "O", "O", "Ga", "Ga", "Ga", "O", "O", "O", "Ga", "Ga", "Ga", "O", "O", "O", "O", "O", "O", "Ga", "Ga", "Ga", "O", "O", "O", "Ga", "Ga", "Ga", "O", "O", "O", "O", "O", "O", "Ga", "Ga", "Ga", "O", "O", "O", "Ga", "Ga", "Ga", "O", "O", "O", "Ni", "Ni", "Ni", "Ni", "Ni", "Ni", "Mo", "Mo", "Mo", "Mo", "Ni", "Ni", "Ni", "Ni", "Ni", "Ni", "Ni", "Ni", "Ni", "Ni", "Ni", "Ni", "Ni", "Ni", "Ni", "Ni", "Mo", "Mo", "Mo", "Mo", "Ni", "Ni", "Ni", "Ni", "Ni", "Ni", "Ni", "Ni", "Ni", "Ni", "Ni", "Ni", "Ni", "Ni", "Ni", "Ni", "Mo", "Mo", "Mo", "Mo", "Ni", "Ni", "Ni", "Ni"], "cartesian_positions_angstrom": [[-8.556, 4.163, -15.195], [-5.455, 1.155, -15.182], [-3.949, 4.203, -15.122], [-0.902, 1.122, -15.122], [-6.17, 5.16, -14.365], [-7.803, 1.978, -14.338], [-3.197, 2.066, -14.298], [-1.62, 5.126, -14.296], [-8.434, 6.023, -13.639], [-3.942, 6.057, -13.574], [-5.436, 2.927, -13.521], [-0.874, 2.895, -13.46], [-7.657, 3.841, -12.909], [-3.133, 3.922, -12.725], [-4.684, 0.802, -12.718], [-0.209, 0.683, -12.553], [-5.454, 4.754, -11.993], [-6.931, 1.63, -11.964], [-9.69, 4.714, -11.938], [-2.43, 1.725, -11.909], [-7.977, 0.269, -10.959], [-1.459, 0.332, -10.794], [-4.55, 0.118, -10.776], [-4.594, 3.39, -10.321], [-7.74, 3.483, -10.321], [-1.517, 3.456, -10.204], [-6.144, 2.253, -10.04], [-3.061, 2.31, -9.948], [-9.158, 2.432, -9.662], [-3.013, 0.409, -9.482], [-9.171, 0.553, -9.404], [-6.014, 0.487, -9.373], [-7.616, 4.741, -8.891], [-4.562, 4.67, -8.86], [-1.563, 4.746, -8.813], [-7.586, 0.626, -8.145], [-4.528, 0.621, -8.121], [-1.565, 0.622, -8.094], [-9.132, 4.836, -7.417], [-3.039, 4.837, -7.412], [-6.066, 4.815, -7.426], [-6.078, 2.904, -7.215], [-3.038, 2.933, -7.158], [-9.121, 2.949, -7.054], [-7.601, 1.961, -6.795], [-4.551, 1.966, -6.791], [-1.528, 1.964, -6.777], [-1.522, 5.23, -6.267], [-7.587, 5.19, -6.294], [-4.565, 5.18, -6.279], [-7.588, 1.475, -5.044], [-4.56, 1.483, -5.044], [-1.526, 1.469, -5.032], [-1.519, 4.751, -4.484], [-7.596, 4.751, -4.484], [-4.557, 4.751, -4.484], [-9.115, 3.757, -4.196], [-6.076, 3.757, -4.196], [-3.038, 3.757, -4.196], [-9.115, 1.848, -3.866], [-6.076, 1.848, -3.866], [-3.038, 1.848, -3.866], [-1.519, 6.085, -3.178], [-7.596, 6.085, -3.178], [-4.557, 6.085, -3.178], [-7.596, 2.013, -2.462], [-4.557, 2.013, -2.462], [-1.519, 2.013, -2.462], [-7.596, 0.123, -1.775], [-4.557, 0.123, -1.775], [-1.519, 0.123, -1.775], [-9.115, 4.341, -1.445], [-6.076, 4.341, -1.445], [-3.038, 4.341, -1.445], [-7.596, 3.348, -1.156], [-4.557, 3.348, -1.156], [-1.519, 3.348, -1.156], [-9.115, 0.476, -0.616], [-6.076, 0.476, -0.616], [-3.038, 0.476, -0.616], [-7.596, 2.88, 0.616], [-4.557, 2.88, 0.616], [-1.519, 2.88, 0.616], [-9.115, 0.008, 1.156], [-6.076, 0.008, 1.156], [-3.038, 0.008, 1.156], [-9.115, 5.143, 1.445], [-6.076, 5.143, 1.445], [-3.038, 5.143, 1.445], [-9.115, 3.233, 1.775], [-6.076, 3.233, 1.775], [-3.038, 3.233, 1.775], [-9.115, 1.343, 2.462], [-6.076, 1.343, 2.462], [-3.038, 1.343, 2.462], [-7.596, 3.399, 3.178], [-4.557, 3.399, 3.178], [-1.519, 3.399, 3.178], [-7.596, 1.509, 3.866], [-4.557, 1.509, 3.866], [-1.519, 1.509, 3.866], [-9.115, 5.727, 4.196], [-6.076, 5.727, 4.196], [-3.038, 5.727, 4.196], [-7.596, 4.734, 4.484], [-4.557, 4.734, 4.484], [-1.519, 4.734, 4.484], [-9.114, 1.881, 5.037], [-6.081, 1.89, 5.034], [-3.035, 1.889, 5.021], [-7.596, 4.279, 6.286], [-4.568, 4.26, 6.268], [-1.508, 4.288, 6.274], [-3.033, 1.396, 6.772], [-9.123, 1.383, 6.786], [-6.071, 1.408, 6.787], [-4.558, 0.417, 7.063], [-1.524, 0.396, 7.083], [-7.589, 0.437, 7.144], [-3.041, 4.627, 7.406], [-9.118, 4.661, 7.422], [-6.068, 4.658, 7.427], [-3.022, 2.747, 8.058], [-9.118, 2.736, 8.113], [-6.081, 2.723, 8.162], [-4.581, 4.747, 8.846], [-1.478, 4.776, 8.869], [-7.576, 4.751, 8.876], [-7.637, 2.858, 9.383], [-4.528, 2.847, 9.433], [-1.505, 2.884, 9.462], [-4.514, 0.972, 9.688], [-1.485, 1.01, 9.743], [-7.588, 1.04, 9.864], [-4.518, 6.125, 10.212], [-6.019, 0.052, 10.225], [-1.536, 6.099, 10.254], [-3.024, 3.074, 10.634], [-9.115, 3.117, 10.895], [-5.926, 2.924, 11.068], [-3.369, 4.638, 11.683], [-8.043, 4.542, 11.726], [-7.383, 2.227, 12.258], [-5.792, 5.635, 12.316], [-2.877, 2.329, 12.372], [-10.349, 5.549, 12.487], [-5.197, 3.31, 12.894], [-9.729, 3.246, 12.981], [-2.009, 0.268, 13.19], [-6.544, 0.239, 13.226], [-7.322, 4.162, 13.985], [-4.316, 1.258, 13.991], [-8.821, 1.251, 13.992], [-2.778, 4.191, 14.015], [-5.07, 5.15, 14.702], [-9.598, 5.126, 14.757], [-6.519, 2.128, 14.793], [-1.991, 2.122, 14.811], [-7.307, 6.059, 15.566], [-2.743, 6.069, 15.559], [-4.282, 3.036, 15.572], [-8.843, 3.017, 15.565], [-8.054, 0.867, 16.368], [-3.51, 0.869, 16.37], [-6.556, 3.944, 16.398], [-1.994, 3.942, 16.406], [-8.826, 4.842, 17.209], [-4.27, 4.854, 17.189], [-5.773, 1.786, 17.192], [-1.217, 1.782, 17.203], [-6.53, 5.765, 18.018], [-1.97, 5.764, 18.019], [-3.492, 2.695, 18.013], [-8.05, 2.684, 18.007], [-7.292, 0.554, 18.826], [-2.733, 0.566, 18.834], [-5.773, 3.626, 18.828], [-1.217, 3.622, 18.844], [-8.033, 4.52, 19.611], [-3.475, 4.537, 19.615], [-4.993, 1.473, 19.62], [-0.431, 1.471, 19.63], [-10.31, 5.465, 20.445], [-5.757, 5.471, 20.43], [-7.283, 2.383, 20.421], [-2.726, 2.399, 20.451], [-9.537, 3.305, 21.265], [-4.988, 3.311, 21.237], [-6.515, 0.224, 21.241], [-1.946, 0.254, 21.257], [-7.248, 4.207, 22.036], [-2.68, 4.243, 22.053], [-4.246, 1.16, 22.091], [-8.785, 1.151, 22.103]]}, "structure_relaxed_in_r2scan": {"lattice_angstrom": [[-1.519, 6.128, 0.0], [-9.115, 0.0, 0.0], [2.023, -2.087, 38.046]], "species": ["Ni", "Ni", "Ni", "Ni", "Ni", "Ni", "Ni", "Ni", "Ni", "Ni", "Ni", "Ni", "Mo", "Mo", "Mo", "Mo", "Ni", "Ni", "Ni", "Ni", "O", "O", "O", "Ga", "Ga", "Ga", "O", "O", "O", "Ga", "Ga", "Ga", "O", "O", "O", "O", "O", "O", "Ga", "Ga", "Ga", "O", "O", "O", "Ga", "Ga", "Ga", "O", "O", "O", "O", "O", "O", "Ga", "Ga", "Ga", "O", "O", "O", "Ga", "Ga", "Ga", "O", "O", "O", "O", "O", "O", "Ga", "Ga", "Ga", "O", "O", "O", "Ga", "Ga", "Ga", "O", "O", "O", "O", "O", "O", "Ga", "Ga", "Ga", "O", "O", "O", "Ga", "Ga", "Ga", "O", "O", "O", "O", "O", "O", "Ga", "Ga", "Ga", "O", "O", "O", "Ga", "Ga", "Ga", "O", "O", "O", "O", "O", "O", "Ga", "Ga", "Ga", "O", "O", "O", "Ga", "Ga", "Ga", "O", "O", "O", "O", "O", "O", "Ga", "Ga", "Ga", "O", "O", "O", "Ga", "Ga", "Ga", "O", "O", "O", "Ni", "Ni", "Ni", "Ni", "Ni", "Ni", "Mo", "Mo", "Mo", "Mo", "Ni", "Ni", "Ni", "Ni", "Ni", "Ni", "Ni", "Ni", "Ni", "Ni", "Ni", "Ni", "Ni", "Ni", "Ni", "Ni", "Mo", "Mo", "Mo", "Mo", "Ni", "Ni", "Ni", "Ni", "Ni", "Ni", "Ni", "Ni", "Ni", "Ni", "Ni", "Ni", "Ni", "Ni", "Ni", "Ni", "Mo", "Mo", "Mo", "Mo", "Ni", "Ni", "Ni", "Ni"], "cartesian_positions_angstrom": [[-8.564, 4.148, -15.204], [-5.451, 1.136, -15.173], [-3.92, 4.189, -15.138], [-0.905, 1.114, -15.126], [-6.167, 5.121, -14.369], [-7.828, 1.961, -14.321], [-3.216, 2.053, -14.283], [-1.628, 5.123, -14.293], [-8.438, 6.001, -13.639], [-3.961, 6.034, -13.584], [-5.422, 2.919, -13.488], [-0.898, 2.91, -13.441], [-7.655, 3.83, -12.944], [-3.128, 3.934, -12.735], [-4.676, 0.758, -12.739], [-0.23, 0.677, -12.553], [-5.475, 4.734, -11.964], [-6.921, 1.603, -11.981], [-9.7, 4.712, -11.934], [-2.425, 1.732, -11.928], [-8.003, 0.278, -10.96], [-1.477, 0.349, -10.733], [-4.539, 0.127, -10.751], [-4.574, 3.397, -10.305], [-7.724, 3.485, -10.344], [-1.519, 3.445, -10.209], [-6.138, 2.258, -10.034], [-3.063, 2.313, -9.908], [-9.143, 2.453, -9.634], [-3.004, 0.411, -9.492], [-9.173, 0.571, -9.406], [-5.998, 0.488, -9.39], [-7.614, 4.747, -8.872], [-4.563, 4.683, -8.814], [-1.556, 4.748, -8.792], [-7.583, 0.638, -8.136], [-4.535, 0.631, -8.1], [-1.557, 0.635, -8.063], [-9.13, 4.85, -7.439], [-3.038, 4.859, -7.413], [-6.067, 4.837, -7.429], [-6.077, 2.926, -7.167], [-3.038, 2.954, -7.108], [-9.118, 2.969, -7.014], [-7.602, 1.969, -6.804], [-4.55, 1.975, -6.794], [-1.524, 1.98, -6.776], [-1.516, 5.233, -6.251], [-7.59, 5.196, -6.278], [-4.566, 5.196, -6.257], [-7.588, 1.494, -5.034], [-4.559, 1.5, -5.031], [-1.525, 1.488, -5.016], [-1.519, 4.751, -4.484], [-7.596, 4.751, -4.484], [-4.557, 4.751, -4.484], [-9.115, 3.757, -4.196], [-6.076, 3.757, -4.196], [-3.038, 3.757, -4.196], [-9.115, 1.848, -3.866], [-6.076, 1.848, -3.866], [-3.038, 1.848, -3.866], [-1.519, 6.085, -3.178], [-7.596, 6.085, -3.178], [-4.557, 6.085, -3.178], [-7.596, 2.013, -2.462], [-4.557, 2.013, -2.462], [-1.519, 2.013, -2.462], [-7.596, 0.123, -1.775], [-4.557, 0.123, -1.775], [-1.519, 0.123, -1.775], [-9.115, 4.341, -1.445], [-6.076, 4.341, -1.445], [-3.038, 4.341, -1.445], [-7.596, 3.348, -1.156], [-4.557, 3.348, -1.156], [-1.519, 3.348, -1.156], [-9.115, 0.476, -0.616], [-6.076, 0.476, -0.616], [-3.038, 0.476, -0.616], [-7.596, 2.88, 0.616], [-4.557, 2.88, 0.616], [-1.519, 2.88, 0.616], [-9.115, 0.008, 1.156], [-6.076, 0.008, 1.156], [-3.038, 0.008, 1.156], [-9.115, 5.143, 1.445], [-6.076, 5.143, 1.445], [-3.038, 5.143, 1.445], [-9.115, 3.233, 1.775], [-6.076, 3.233, 1.775], [-3.038, 3.233, 1.775], [-9.115, 1.343, 2.462], [-6.076, 1.343, 2.462], [-3.038, 1.343, 2.462], [-7.596, 3.399, 3.178], [-4.557, 3.399, 3.178], [-1.519, 3.399, 3.178], [-7.596, 1.509, 3.866], [-4.557, 1.509, 3.866], [-1.519, 1.509, 3.866], [-9.115, 5.727, 4.196], [-6.076, 5.727, 4.196], [-3.038, 5.727, 4.196], [-7.596, 4.734, 4.484], [-4.557, 4.734, 4.484], [-1.519, 4.734, 4.484], [-9.115, 1.859, 5.027], [-6.08, 1.869, 5.023], [-3.035, 1.867, 5.011], [-7.596, 4.264, 6.262], [-4.571, 4.254, 6.252], [-1.508, 4.279, 6.257], [-3.035, 1.381, 6.778], [-9.125, 1.372, 6.795], [-6.072, 1.392, 6.793], [-4.559, 0.394, 7.02], [-1.524, 0.378, 7.053], [-7.592, 0.415, 7.096], [-3.042, 4.61, 7.418], [-9.115, 4.642, 7.428], [-6.073, 4.638, 7.435], [-3.026, 2.734, 8.046], [-9.117, 2.721, 8.106], [-6.087, 2.706, 8.145], [-4.582, 4.739, 8.821], [-1.486, 4.767, 8.835], [-7.582, 4.744, 8.831], [-7.636, 2.852, 9.397], [-4.532, 2.837, 9.439], [-1.508, 2.882, 9.473], [-4.525, 0.964, 9.658], [-1.503, 1.01, 9.734], [-7.604, 1.023, 9.844], [-4.544, 6.119, 10.226], [-6.026, 0.043, 10.23], [-1.557, 6.088, 10.26], [-3.033, 3.085, 10.622], [-9.093, 3.152, 10.89], [-5.944, 2.924, 11.046], [-3.371, 4.686, 11.681], [-8.004, 4.542, 11.741], [-7.37, 2.204, 12.243], [-5.806, 5.628, 12.321], [-2.876, 2.37, 12.389], [-10.368, 5.529, 12.493], [-5.216, 3.312, 12.891], [-9.683, 3.232, 13.013], [-2.005, 0.282, 13.214], [-6.537, 0.234, 13.264], [-7.305, 4.188, 14.006], [-4.318, 1.272, 13.967], [-8.812, 1.242, 13.986], [-2.773, 4.209, 14.024], [-5.065, 5.149, 14.686], [-9.59, 5.119, 14.737], [-6.525, 2.125, 14.79], [-1.984, 2.14, 14.802], [-7.294, 6.071, 15.583], [-2.749, 6.083, 15.556], [-4.273, 3.044, 15.581], [-8.838, 3.014, 15.575], [-8.052, 0.852, 16.363], [-3.508, 0.865, 16.364], [-6.541, 3.942, 16.4], [-1.983, 3.95, 16.412], [-8.816, 4.848, 17.215], [-4.266, 4.862, 17.197], [-5.769, 1.794, 17.204], [-1.214, 1.787, 17.21], [-6.521, 5.778, 18.026], [-1.968, 5.772, 18.024], [-3.48, 2.706, 18.014], [-8.048, 2.69, 18.012], [-7.288, 0.56, 18.83], [-2.726, 0.575, 18.84], [-5.761, 3.635, 18.832], [-1.206, 3.628, 18.852], [-8.025, 4.531, 19.612], [-3.472, 4.541, 19.626], [-4.989, 1.479, 19.629], [-0.432, 1.472, 19.639], [-10.306, 5.468, 20.448], [-5.749, 5.473, 20.435], [-7.276, 2.388, 20.416], [-2.719, 2.401, 20.457], [-9.528, 3.319, 21.27], [-4.987, 3.32, 21.252], [-6.507, 0.237, 21.246], [-1.945, 0.258, 21.265], [-7.253, 4.227, 22.035], [-2.679, 4.259, 22.064], [-4.249, 1.166, 22.104], [-8.783, 1.167, 22.105]]}}, {"contact_face": "(110)", "contact_strains_percent": [4.1, -5.0], "area_angstrom2": 55.9, "formula": "Ga48Mo16Ni54O72", "electron_barrier_eV": 0.34, "hole_barrier_eV": 3.85, "interface_energy_J_per_m2": 2.23, "k_mesh": [4, 4, 1], "largest_force_eV_per_angstrom": 0.103, "relaxation_settled": true, "thickest_mixed_layer_angstrom": 0.0, "contact_atoms": 70, "contact_atoms_over_3.6_angstrom_from_the_semiconductors": 48, "structure_from_the_learned_potential": {"lattice_angstrom": [[-1.519, 6.128, 0.0], [-9.115, 0.0, 0.0], [-4.097, -0.915, 37.442]], "species": ["Ni", "Ni", "Ni", "Ni", "Ni", "Ni", "Ni", "Ni", "Ni", "Ni", "Ni", "Ni", "Mo", "Mo", "Mo", "Mo", "Ni", "Ni", "Ni", "O", "O", "O", "Ga", "O", "Ga", "Ga", "O", "O", "Ga", "Ga", "Ga", "O", "O", "O", "O", "O", "O", "Ga", "Ga", "Ga", "O", "O", "O", "Ga", "Ga", "Ga", "O", "O", "O", "O", "O", "O", "Ga", "Ga", "Ga", "O", "O", "O", "Ga", "Ga", "Ga", "O", "O", "O", "O", "O", "O", "Ga", "Ga", "Ga", "O", "O", "O", "Ga", "Ga", "Ga", "O", "O", "O", "O", "O", "O", "Ga", "Ga", "Ga", "O", "O", "O", "Ga", "Ga", "Ga", "O", "O", "O", "O", "O", "O", "Ga", "Ga", "Ga", "O", "O", "O", "Ga", "Ga", "Ga", "O", "O", "O", "O", "O", "O", "Ga", "Ga", "Ga", "O", "O", "O", "Ga", "Ga", "Ga", "O", "O", "O", "O", "O", "O", "Ga", "Ga", "Ga", "O", "O", "Ga", "Ga", "O", "Ga", "O", "O", "O", "Ni", "Ni", "Ni", "Mo", "Mo", "Mo", "Mo", "Ni", "Ni", "Ni", "Ni", "Ni", "Ni", "Ni", "Ni", "Ni", "Ni", "Ni", "Ni", "Ni", "Ni", "Ni", "Ni", "Mo", "Mo", "Mo", "Mo", "Ni", "Ni", "Ni", "Ni", "Ni", "Ni", "Ni", "Ni", "Ni", "Ni", "Ni", "Ni", "Ni", "Ni", "Ni", "Ni", "Mo", "Mo", "Mo", "Mo", "Ni", "Ni", "Ni", "Ni"], "cartesian_positions_angstrom": [[-7.447, 2.626, -15.086], [-5.996, 5.685, -15.079], [-1.414, 5.623, -15.046], [-2.919, 2.61, -15.045], [-8.239, 4.779, -14.273], [-5.249, 1.704, -14.254], [-3.639, 4.744, -14.223], [-0.726, 1.636, -14.204], [-3.0, 0.745, -13.524], [-7.563, 0.767, -13.49], [-5.945, 3.901, -13.478], [-1.51, 3.771, -13.253], [-8.286, 2.968, -12.808], [-3.728, 2.847, -12.669], [-2.277, 6.008, -12.601], [-6.772, 6.044, -12.604], [-6.116, 2.087, -11.944], [-4.526, 5.1, -11.866], [-9.164, 5.057, -11.874], [-1.508, 0.071, -10.806], [-4.562, -0.027, -10.727], [-7.572, 0.219, -10.535], [-1.447, 3.488, -10.469], [-3.027, 2.345, -10.283], [-7.675, 3.454, -10.257], [-4.581, 3.47, -10.184], [-9.182, 2.34, -9.906], [-6.074, 2.355, -9.901], [-3.036, 0.522, -9.499], [-9.087, 0.482, -9.426], [-6.098, 0.446, -9.386], [-1.569, 4.67, -8.907], [-7.577, 4.66, -8.8], [-4.558, 4.716, -8.799], [-1.541, 0.644, -8.177], [-4.543, 0.651, -8.167], [-7.602, 0.606, -8.028], [-3.035, 4.818, -7.456], [-9.122, 4.818, -7.418], [-6.071, 4.821, -7.403], [-3.049, 2.895, -7.24], [-6.072, 2.916, -7.14], [-9.115, 2.925, -7.131], [-1.524, 1.957, -6.813], [-4.556, 1.949, -6.789], [-7.597, 1.966, -6.759], [-1.539, 5.173, -6.292], [-7.586, 5.202, -6.273], [-4.547, 5.201, -6.279], [-7.596, 1.47, -5.018], [-4.554, 1.476, -5.041], [-1.524, 1.488, -5.054], [-1.519, 4.751, -4.484], [-7.596, 4.751, -4.484], [-4.557, 4.751, -4.484], [-9.115, 3.757, -4.196], [-6.076, 3.757, -4.196], [-3.038, 3.757, -4.196], [-9.115, 1.848, -3.866], [-6.076, 1.848, -3.866], [-3.038, 1.848, -3.866], [-1.519, 6.085, -3.178], [-7.596, 6.085, -3.178], [-4.557, 6.085, -3.178], [-7.596, 2.013, -2.462], [-4.557, 2.013, -2.462], [-1.519, 2.013, -2.462], [-7.596, 0.123, -1.775], [-4.557, 0.123, -1.775], [-1.519, 0.123, -1.775], [-9.115, 4.341, -1.445], [-6.076, 4.341, -1.445], [-3.038, 4.341, -1.445], [-7.596, 3.348, -1.156], [-4.557, 3.348, -1.156], [-1.519, 3.348, -1.156], [-9.115, 0.476, -0.616], [-6.076, 0.476, -0.616], [-3.038, 0.476, -0.616], [-7.596, 2.88, 0.616], [-4.557, 2.88, 0.616], [-1.519, 2.88, 0.616], [-9.115, 0.008, 1.156], [-6.076, 0.008, 1.156], [-3.038, 0.008, 1.156], [-9.115, 5.143, 1.445], [-6.076, 5.143, 1.445], [-3.038, 5.143, 1.445], [-9.115, 3.233, 1.775], [-6.076, 3.233, 1.775], [-3.038, 3.233, 1.775], [-9.115, 1.343, 2.462], [-6.076, 1.343, 2.462], [-3.038, 1.343, 2.462], [-7.596, 3.399, 3.178], [-4.557, 3.399, 3.178], [-1.519, 3.399, 3.178], [-7.596, 1.509, 3.866], [-4.557, 1.509, 3.866], [-1.519, 1.509, 3.866], [-9.115, 5.727, 4.196], [-6.076, 5.727, 4.196], [-3.038, 5.727, 4.196], [-7.596, 4.734, 4.484], [-4.557, 4.734, 4.484], [-1.519, 4.734, 4.484], [-9.114, 1.886, 5.019], [-6.072, 1.869, 5.055], [-3.042, 1.881, 5.042], [-7.576, 4.313, 6.293], [-4.569, 4.284, 6.28], [-1.529, 4.283, 6.273], [-9.113, 1.39, 6.759], [-3.038, 1.407, 6.789], [-6.07, 1.399, 6.814], [-7.595, 0.431, 7.13], [-1.523, 0.44, 7.138], [-4.546, 0.461, 7.24], [-3.045, 4.662, 7.402], [-9.109, 4.666, 7.418], [-6.08, 4.666, 7.457], [-9.108, 2.751, 8.027], [-3.052, 2.706, 8.165], [-6.054, 2.714, 8.177], [-1.538, 4.824, 8.797], [-4.559, 4.768, 8.8], [-7.547, 4.814, 8.91], [-1.499, 2.911, 9.388], [-7.624, 2.875, 9.426], [-4.559, 2.836, 9.501], [-7.525, 1.017, 9.902], [-1.519, 1.0, 9.902], [-4.532, 6.016, 10.181], [-10.552, 6.034, 10.25], [-4.567, 1.013, 10.288], [-7.666, 5.998, 10.47], [-9.138, 3.133, 10.536], [-3.032, 3.377, 10.725], [-6.09, 3.283, 10.81], [-4.598, 4.382, 11.864], [-9.083, 4.424, 11.877], [-1.487, 1.269, 11.947], [-2.349, 3.443, 12.606], [-6.85, 3.473, 12.601], [-3.876, 0.509, 12.662], [-8.434, 0.388, 12.805], [-7.615, 5.713, 13.245], [-3.179, 5.582, 13.476], [-9.155, 2.589, 13.488], [-4.605, 2.612, 13.522], [-6.876, 1.718, 14.203], [-5.484, 4.741, 14.218], [-2.355, 1.652, 14.251], [-9.995, 4.706, 14.272], [-4.684, 0.748, 15.042], [-7.708, 3.863, 15.043], [-3.124, 3.799, 15.075], [-9.27, 0.731, 15.084], [-5.434, 2.908, 15.888], [-0.877, 2.889, 15.889], [-8.483, 5.991, 15.837], [-3.952, 5.932, 15.881], [-6.217, 5.046, 16.695], [-1.655, 5.038, 16.711], [-7.729, 2.005, 16.677], [-3.172, 1.967, 16.705], [-8.506, 4.155, 17.5], [-3.942, 4.124, 17.521], [-0.91, 1.068, 17.511], [-5.47, 1.072, 17.501], [-6.222, 3.205, 18.326], [-1.664, 3.202, 18.327], [-7.73, 0.162, 18.314], [-3.183, 0.133, 18.34], [-6.997, 5.365, 19.113], [-2.44, 5.368, 19.112], [-8.516, 2.309, 19.098], [-3.969, 2.28, 19.125], [-4.715, 4.414, 19.939], [-9.278, 4.446, 19.919], [-6.231, 1.37, 19.94], [-1.676, 1.375, 19.929], [-3.972, 0.434, 20.762], [-8.529, 0.471, 20.733], [-7.003, 3.52, 20.743], [-2.452, 3.528, 20.729], [-7.786, 5.663, 21.551], [-3.229, 5.681, 21.55], [-9.268, 2.638, 21.558], [-4.737, 2.579, 21.605]]}, "structure_relaxed_in_r2scan": {"lattice_angstrom": [[-1.519, 6.128, 0.0], [-9.115, 0.0, 0.0], [-4.14, -0.944, 37.44]], "species": ["Ni", "Ni", "Ni", "Ni", "Ni", "Ni", "Ni", "Ni", "Ni", "Ni", "Ni", "Ni", "Mo", "Mo", "Mo", "Mo", "Ni", "Ni", "Ni", "O", "O", "O", "Ga", "O", "Ga", "Ga", "O", "O", "Ga", "Ga", "Ga", "O", "O", "O", "O", "O", "O", "Ga", "Ga", "Ga", "O", "O", "O", "Ga", "Ga", "Ga", "O", "O", "O", "O", "O", "O", "Ga", "Ga", "Ga", "O", "O", "O", "Ga", "Ga", "Ga", "O", "O", "O", "O", "O", "O", "Ga", "Ga", "Ga", "O", "O", "O", "Ga", "Ga", "Ga", "O", "O", "O", "O", "O", "O", "Ga", "Ga", "Ga", "O", "O", "O", "Ga", "Ga", "Ga", "O", "O", "O", "O", "O", "O", "Ga", "Ga", "Ga", "O", "O", "O", "Ga", "Ga", "Ga", "O", "O", "O", "O", "O", "O", "Ga", "Ga", "Ga", "O", "O", "O", "Ga", "Ga", "Ga", "O", "O", "O", "O", "O", "O", "Ga", "Ga", "Ga", "O", "O", "Ga", "Ga", "O", "Ga", "O", "O", "O", "Ni", "Ni", "Ni", "Mo", "Mo", "Mo", "Mo", "Ni", "Ni", "Ni", "Ni", "Ni", "Ni", "Ni", "Ni", "Ni", "Ni", "Ni", "Ni", "Ni", "Ni", "Ni", "Ni", "Mo", "Mo", "Mo", "Mo", "Ni", "Ni", "Ni", "Ni", "Ni", "Ni", "Ni", "Ni", "Ni", "Ni", "Ni", "Ni", "Ni", "Ni", "Ni", "Ni", "Mo", "Mo", "Mo", "Mo", "Ni", "Ni", "Ni", "Ni"], "cartesian_positions_angstrom": [[-7.404, 2.638, -15.074], [-5.964, 5.689, -15.092], [-1.361, 5.646, -15.039], [-2.891, 2.615, -15.05], [-8.16, 4.785, -14.229], [-5.197, 1.71, -14.223], [-3.549, 4.752, -14.203], [-0.693, 1.657, -14.188], [-2.96, 0.732, -13.544], [-7.487, 0.787, -13.492], [-5.851, 3.924, -13.453], [-1.469, 3.79, -13.192], [-8.26, 2.953, -12.811], [-3.651, 2.827, -12.674], [-2.216, 6.061, -12.588], [-6.701, 6.048, -12.595], [-6.042, 2.129, -11.934], [-4.428, 5.09, -11.878], [-9.074, 5.081, -11.891], [-1.527, 0.068, -10.795], [-4.599, 0.052, -10.674], [-7.604, 0.192, -10.5], [-1.441, 3.499, -10.494], [-3.019, 2.366, -10.222], [-7.676, 3.454, -10.259], [-4.585, 3.469, -10.188], [-9.188, 2.349, -9.878], [-6.084, 2.359, -9.87], [-3.055, 0.53, -9.512], [-9.109, 0.49, -9.416], [-6.105, 0.45, -9.394], [-1.569, 4.674, -8.873], [-7.589, 4.665, -8.778], [-4.57, 4.718, -8.787], [-1.555, 0.647, -8.157], [-4.55, 0.653, -8.128], [-7.61, 0.616, -8.012], [-3.042, 4.83, -7.465], [-9.133, 4.828, -7.434], [-6.078, 4.842, -7.412], [-3.055, 2.913, -7.18], [-6.078, 2.936, -7.094], [-9.124, 2.937, -7.088], [-1.531, 1.962, -6.815], [-4.566, 1.956, -6.786], [-7.602, 1.976, -6.761], [-1.545, 5.179, -6.276], [-7.596, 5.203, -6.257], [-4.551, 5.205, -6.263], [-7.597, 1.488, -5.005], [-4.556, 1.49, -5.023], [-1.524, 1.5, -5.039], [-1.519, 4.751, -4.484], [-7.596, 4.751, -4.484], [-4.557, 4.751, -4.484], [-9.115, 3.757, -4.196], [-6.076, 3.757, -4.196], [-3.038, 3.757, -4.196], [-9.115, 1.848, -3.866], [-6.076, 1.848, -3.866], [-3.038, 1.848, -3.866], [-1.519, 6.085, -3.178], [-7.596, 6.085, -3.178], [-4.557, 6.085, -3.178], [-7.596, 2.013, -2.462], [-4.557, 2.013, -2.462], [-1.519, 2.013, -2.462], [-7.596, 0.123, -1.775], [-4.557, 0.123, -1.775], [-1.519, 0.123, -1.775], [-9.115, 4.341, -1.445], [-6.076, 4.341, -1.445], [-3.038, 4.341, -1.445], [-7.596, 3.348, -1.156], [-4.557, 3.348, -1.156], [-1.519, 3.348, -1.156], [-9.115, 0.476, -0.616], [-6.076, 0.476, -0.616], [-3.038, 0.476, -0.616], [-7.596, 2.88, 0.616], [-4.557, 2.88, 0.616], [-1.519, 2.88, 0.616], [-9.115, 0.008, 1.156], [-6.076, 0.008, 1.156], [-3.038, 0.008, 1.156], [-9.115, 5.143, 1.445], [-6.076, 5.143, 1.445], [-3.038, 5.143, 1.445], [-9.115, 3.233, 1.775], [-6.076, 3.233, 1.775], [-3.038, 3.233, 1.775], [-9.115, 1.343, 2.462], [-6.076, 1.343, 2.462], [-3.038, 1.343, 2.462], [-7.596, 3.399, 3.178], [-4.557, 3.399, 3.178], [-1.519, 3.399, 3.178], [-7.596, 1.509, 3.866], [-4.557, 1.509, 3.866], [-1.519, 1.509, 3.866], [-9.115, 5.727, 4.196], [-6.076, 5.727, 4.196], [-3.038, 5.727, 4.196], [-7.596, 4.734, 4.484], [-4.557, 4.734, 4.484], [-1.519, 4.734, 4.484], [-9.113, 1.869, 5.005], [-6.071, 1.857, 5.039], [-3.04, 1.867, 5.023], [-7.569, 4.306, 6.276], [-4.563, 4.28, 6.263], [-1.518, 4.281, 6.257], [-9.108, 1.382, 6.761], [-3.03, 1.402, 6.786], [-6.064, 1.396, 6.815], [-7.586, 0.421, 7.089], [-1.518, 0.423, 7.094], [-4.54, 0.445, 7.18], [-3.035, 4.645, 7.412], [-9.095, 4.658, 7.434], [-6.071, 4.656, 7.465], [-9.099, 2.742, 8.012], [-3.044, 2.706, 8.129], [-6.039, 2.711, 8.158], [-1.524, 4.822, 8.778], [-4.543, 4.769, 8.787], [-7.544, 4.813, 8.874], [-1.489, 2.91, 9.394], [-7.6, 2.869, 9.416], [-4.539, 2.83, 9.513], [-7.521, 1.011, 9.88], [-1.508, 1.0, 9.871], [-4.527, 6.019, 10.188], [-10.551, 6.033, 10.259], [-4.574, 0.994, 10.222], [-7.671, 5.989, 10.494], [-9.105, 3.169, 10.5], [-2.994, 3.308, 10.674], [-6.065, 3.293, 10.796], [-4.68, 4.4, 11.878], [-9.149, 4.41, 11.89], [-1.548, 1.235, 11.934], [-2.407, 3.444, 12.595], [-6.892, 3.43, 12.589], [-3.939, 0.536, 12.676], [-8.444, 0.411, 12.81], [-7.64, 5.7, 13.194], [-3.256, 5.568, 13.453], [-9.215, 2.577, 13.492], [-4.628, 2.632, 13.545], [-6.895, 1.706, 14.188], [-5.558, 4.739, 14.204], [-2.39, 1.654, 14.224], [-10.061, 4.708, 14.23], [-4.694, 0.749, 15.052], [-7.744, 3.845, 15.041], [-3.141, 3.803, 15.093], [-9.296, 0.726, 15.074], [-5.466, 2.907, 15.887], [-0.899, 2.892, 15.896], [-8.514, 5.981, 15.827], [-3.981, 5.938, 15.879], [-6.242, 5.037, 16.696], [-1.664, 5.034, 16.708], [-7.756, 1.992, 16.671], [-3.191, 1.966, 16.706], [-8.516, 4.145, 17.501], [-3.962, 4.116, 17.522], [-0.927, 1.053, 17.515], [-5.489, 1.06, 17.495], [-6.242, 3.193, 18.325], [-1.68, 3.19, 18.328], [-7.737, 0.151, 18.318], [-3.2, 0.122, 18.344], [-6.999, 5.356, 19.116], [-2.447, 5.358, 19.113], [-8.522, 2.298, 19.098], [-3.985, 2.269, 19.124], [-4.725, 4.403, 19.94], [-9.28, 4.432, 19.919], [-6.233, 1.36, 19.946], [-1.681, 1.368, 19.926], [-3.968, 0.428, 20.771], [-8.532, 0.455, 20.735], [-7.0, 3.512, 20.745], [-2.463, 3.515, 20.733], [-7.777, 5.641, 21.554], [-3.229, 5.656, 21.545], [-9.262, 2.61, 21.562], [-4.729, 2.567, 21.615]]}}], "notes_on_the_results": {"notes": ["the valence edge is the highest level on the k-mesh, without spin–orbit coupling, so the gap and the hole barrier may be a little over this method's converged values"]}, "run_times": ["structure search with the learned potential PET-MAD, 2 runs (190 to 194 atoms): 1,173 to 1,293 s each on 16 vCPUs (AMD EPYC).", "r²SCAN relaxation, 2 runs (190 to 194 atoms): 501 to 559 s each on 16 vCPUs (Intel Xeon).", "r²SCAN single point (194 atoms): 2,319 s on 16 vCPUs (Intel Xeon).", "r²SCAN single point (190 atoms): 405 s on 16 vCPUs (AMD EPYC)."]}